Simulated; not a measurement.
{"material": "amorphous Si₆₅Al₃₅ oxynitride with 22% N", "family": "silicate glasses and oxynitrides", "design": {"base": "Si", "second": "Al", "second_percent": 35, "third": null, "third_percent": 0, "fourth": null, "fourth_percent": 0, "nitrogen": 22}, "nominal_atomic_percent": {"Al": 13.24, "N": 13.68, "O": 48.5, "Si": 24.58}, "method": "One cell of this glass, which learned potentials quenched from the melt and DFT then relaxed. One cell's values scatter about the glass's. Springs kept the hot anions from pairing. So fast a quench leaves more disorder than a real glass has, and the composition may really crystallise or unmix. VASP then calculated the cells in r²SCAN+rVV10 at one k-point, without spin. A cell counts as relaxed if no force is over 0.15 eV/Å. A learned potential proposes how the ions follow a strain or a field, and directions in which it slides are pinned. That can leave one cell's modulus a fifth too high. The moduli are Voigt's averages, an upper bound. Neighbours are counted within 1.32 times the cation's usual distance to its three nearest anions, and their means are over the cations. The mean bond length averages each kind of bond's median. The formation energy is from the elements' crystals and molecules, whose runs had their own cutoff and k-meshes, with no correction. The electrons' responses are plain r²SCAN's. The spectrum is of independent electrons on a finer mesh, with the empty bands raised by HSE06's shift. Tauc's line is fitted where α is 30,000 to 200,000 per cm, and no gap is given where it ends well below the cells' lowest transitions. The index is at 633 nm, from ε∞ in a finite field, with that spectrum's dispersion.", "check_against_measurements": {"summary": "Against measurements on dense films and bulk glasses of oxides and oxynitrides, this method's mean error, and its root-mean-square error in a change, were: density 1% low and 5% (45 cases); Young's modulus 18% low and 21% (29 cases); index 1% high and 3% (34 cases); dielectric constant κ 3% low and 37% (76 cases); Tauc gap 13% low and 23% (31 cases, and 1 with no value). Over amorphous materials of all sorts, they were 1% high and 2% for 50 bond lengths, and 1% high and 13% for 53 coordination numbers. No formation energy or thermal conductivity was compared.", "properties": {"density": {"bar": "met", "least_change_taken_as_resolved": "12%"}, "Young's modulus": {"bar": "missed, with an error in a change of 21% (23% among films), against a bar of 11% and 64% for predicting no change", "least_change_taken_as_resolved": "26%"}, "refractive index": {"bar": "missed, with an error in a change of 4.1% among films, against a bar of 3.5% and 19% for predicting no change", "least_change_taken_as_resolved": "7%"}, "dielectric constant κ": {"bar": "missed, with an error in a change of 37% (45% among films), against a bar of 15% and 90% for predicting no change", "least_change_taken_as_resolved": "45%"}, "Tauc gap": {"bar": "missed, with an error in a change of 23%, against a bar of 9% and 39% for predicting no change", "least_change_taken_as_resolved": "26%"}, "mean bond length": {"bar": "missed, with an error in a change of 2.7% among films, against a bar of 2% and 22% for predicting no change", "least_change_taken_as_resolved": "4%"}, "mean coordination number": {"bar": "missed, with an error in a change of 13% (15% among films), against a bar of 10% and 69% for predicting no change", "least_change_taken_as_resolved": "17%"}}}, "atoms_in_the_cell": {"Al": 12, "N": 14, "O": 47, "Si": 25}, "density_g_per_cm3": 2.788, "youngs_modulus_gpa": 143.035, "mean_coordination": 4.162, "mean_bond_length_angstrom": 1.719, "formation_energy_ev_per_atom": -2.542, "static_dielectric_constant": 6.09, "refractive_index": 1.674, "tauc_gap_ev": 5.942, "bulk_modulus_gpa": 91.492, "shear_modulus_gpa": 57.701, "electronic_dielectric_constant": 2.757, "hse06_gap_between_levels_at_gamma_ev": 4.954, "failures": [], "structure_from_the_learned_potential": {"cubic_cell_side_angstrom": 10.571, "positions_angstrom": {"Al": [[10.177, 3.221, 2.629], [4.546, 3.512, 8.398], [10.143, 6.007, 8.437], [8.774, 0.307, 7.241], [8.694, 10.063, 4.693], [7.031, 1.765, 8.976], [6.008, 4.627, 5.798], [6.437, 8.9, 3.04], [1.184, 0.62, 8.415], [2.235, 10.274, 0.31], [0.932, 2.478, 0.457], [3.472, 5.773, 4.274]], "N": [[3.133, 7.136, 2.916], [2.931, 0.317, 7.74], [1.686, 10.077, 2.112], [2.788, 9.87, 4.93], [3.72, 0.739, 10.38], [4.539, 3.637, 10.2], [4.514, 9.753, 2.641], [5.829, 7.393, 2.395], [7.179, 3.409, 9.994], [1.417, 8.412, 6.935], [2.559, 1.973, 5.685], [3.026, 6.895, 5.738], [0.571, 2.205, 7.702], [3.63, 6.99, 8.563]], "O": [[7.552, 8.919, 4.25], [6.093, 4.786, 1.7], [0.453, 4.211, 1.302], [6.021, 2.89, 5.816], [7.362, 10.349, 8.135], [9.484, 4.472, 7.908], [5.411, 5.539, 4.308], [1.065, 3.148, 3.779], [5.201, 1.933, 1.526], [9.551, 4.065, 4.112], [5.865, 5.876, 9.891], [6.87, 10.265, 1.841], [2.063, 6.171, 0.155], [10.278, 10.187, 8.22], [9.861, 2.815, 10.025], [4.049, 7.966, 0.464], [5.308, 5.028, 7.48], [4.989, 0.492, 5.964], [1.949, 8.798, 9.95], [0.347, 6.847, 1.915], [7.441, 9.009, 10.238], [10.011, 5.929, 10.169], [1.265, 5.992, 8.022], [6.151, 1.143, 3.759], [6.366, 7.619, 8.115], [8.566, 3.074, 1.86], [2.963, 3.497, 7.849], [7.865, 5.912, 3.352], [1.182, 4.232, 6.078], [7.936, 1.089, 10.508], [7.63, 5.15, 5.843], [2.526, 2.729, 1.085], [7.772, 0.778, 5.676], [10.05, 6.023, 5.206], [9.462, 9.543, 6.169], [3.243, 1.4, 3.306], [5.327, 1.745, 8.411], [9.925, 0.103, 3.687], [1.517, 5.573, 3.819], [8.512, 1.97, 7.954], [3.52, 3.994, 4.151], [9.502, 9.923, 1.235], [0.975, 8.138, 4.174], [9.528, 7.573, 7.944], [5.119, 9.667, 8.909], [1.112, 0.891, 10.149], [0.084, 1.669, 1.825]], "Si": [[1.831, 2.975, 6.862], [0.052, 0.075, 2.257], [2.92, 10.354, 3.285], [2.619, 2.683, 4.139], [5.51, 0.639, 2.379], [8.038, 10.153, 0.63], [2.844, 7.445, 10.054], [6.224, 1.368, 5.364], [6.302, 5.863, 2.901], [2.099, 8.35, 5.368], [5.265, 6.441, 8.495], [10.385, 8.75, 7.326], [3.323, 0.499, 6.085], [8.648, 5.414, 4.678], [0.561, 5.766, 0.69], [4.231, 0.439, 8.825], [4.283, 7.96, 2.046], [5.948, 4.432, 0.1], [6.601, 9.069, 8.813], [0.474, 4.701, 4.74], [3.938, 2.299, 0.488], [9.794, 2.993, 8.309], [8.41, 2.771, 0.333], [2.359, 6.921, 7.337], [1.437, 7.052, 3.073]]}}, "structure_relaxed_by_dft": {"cubic_cell_side_angstrom": 10.555, "positions_angstrom": {"Al": [[10.149, 3.205, 2.635], [4.545, 3.51, 8.38], [10.109, 6.005, 8.426], [8.763, 0.316, 7.228], [8.68, 10.036, 4.69], [7.019, 1.747, 8.953], [5.994, 4.629, 5.787], [6.42, 8.888, 3.051], [1.183, 0.617, 8.408], [2.234, 10.245, 0.305], [0.923, 2.475, 0.459], [3.469, 5.767, 4.261]], "N": [[3.131, 7.127, 2.907], [2.923, 0.317, 7.732], [1.688, 10.045, 2.106], [2.791, 9.852, 4.922], [3.723, 0.733, 10.379], [4.528, 3.643, 10.18], [4.515, 9.742, 2.63], [5.833, 7.383, 2.369], [7.166, 3.393, 9.976], [1.411, 8.394, 6.927], [2.546, 1.964, 5.667], [3.013, 6.875, 5.731], [0.574, 2.206, 7.696], [3.622, 6.965, 8.551]], "O": [[7.533, 8.889, 4.264], [6.09, 4.768, 1.696], [0.43, 4.21, 1.316], [6.018, 2.893, 5.813], [7.346, 10.349, 8.125], [9.459, 4.473, 7.892], [5.409, 5.538, 4.292], [1.059, 3.145, 3.771], [5.201, 1.943, 1.523], [9.526, 4.049, 4.121], [5.868, 5.875, 9.872], [6.869, 10.246, 1.841], [2.05, 6.152, 0.156], [10.256, 10.178, 8.216], [9.849, 2.815, 10.013], [4.032, 7.96, 0.457], [5.299, 5.023, 7.464], [4.986, 0.49, 5.959], [1.933, 8.777, 9.921], [0.337, 6.853, 1.914], [7.432, 8.985, 10.216], [9.978, 5.925, 10.158], [1.249, 5.986, 8.024], [6.152, 1.15, 3.753], [6.354, 7.608, 8.073], [8.542, 3.04, 1.875], [2.969, 3.494, 7.823], [7.866, 5.905, 3.336], [1.179, 4.233, 6.069], [7.928, 1.078, 10.491], [7.613, 5.156, 5.839], [2.516, 2.741, 1.077], [7.762, 0.773, 5.67], [10.04, 6.023, 5.186], [9.456, 9.535, 6.161], [3.237, 1.397, 3.289], [5.313, 1.744, 8.399], [9.912, 0.103, 3.689], [1.519, 5.564, 3.801], [8.501, 1.97, 7.939], [3.52, 3.99, 4.145], [9.499, 9.897, 1.23], [0.971, 8.129, 4.173], [9.497, 7.569, 7.936], [5.112, 9.648, 8.903], [1.116, 0.89, 10.141], [0.092, 1.661, 1.829]], "Si": [[1.827, 2.974, 6.848], [0.059, 0.066, 2.257], [2.923, 10.331, 3.275], [2.615, 2.678, 4.124], [5.505, 0.645, 2.375], [8.033, 10.128, 0.628], [2.833, 7.422, 10.033], [6.22, 1.37, 5.357], [6.301, 5.857, 2.885], [2.098, 8.338, 5.365], [5.259, 6.432, 8.478], [10.367, 8.74, 7.322], [3.322, 0.497, 6.079], [8.634, 5.411, 4.673], [0.546, 5.759, 0.698], [4.222, 0.436, 8.818], [4.286, 7.943, 2.035], [5.946, 4.426, 0.094], [6.594, 9.052, 8.789], [0.477, 4.692, 4.724], [3.934, 2.307, 0.487], [9.775, 2.994, 8.296], [8.39, 2.763, 0.339], [2.351, 6.901, 7.327], [1.436, 7.048, 3.068]]}}, "run_times": ["melt and quench on the learned potential PET-MAD-S 1.6 (with VASP's single points, to correct its pressure), 6 runs (98 to 103 atoms): 2,656 to 6,568 s each on 4 vCPUs (AMD EPYC, Intel Xeon).", "r²SCAN+rVV10 relaxation in VASP, 6 runs (98 to 103 atoms): 191 to 357 s each on 16 vCPUs (AMD EPYC, Intel Xeon).", "r²SCAN response to a field in VASP, 4 runs (98 to 103 atoms): 632 to 1,000 s each on 16 vCPUs (AMD EPYC, Intel Xeon).", "r²SCAN+rVV10 force constants in VASP, 4 runs (98 to 103 atoms): 427 to 873 s each on 16 vCPUs (AMD EPYC).", "r²SCAN+rVV10 elastic constants in VASP, 6 runs (98 to 103 atoms): 552 to 1,235 s each on 16 vCPUs (AMD EPYC).", "HSE06 levels in VASP, 4 runs (98 to 103 atoms): 87 to 157 s each on 16 vCPUs (AMD EPYC).", "r²SCAN optical spectrum in VASP, 4 runs (98 to 103 atoms): 523 to 913 s each on 16 vCPUs (AMD EPYC).", "r²SCAN response to a field in VASP (again, by damped steps, as the Born charges had missed their sum rule) (103 atoms): 2,005 s on 16 vCPUs (AMD EPYC)."]}